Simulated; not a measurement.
{"series": "Wet etching by peracetic acid, as an oxidant, with 3 further water molecules: Ge(SiH₃)–SiH₃, with H or F on the centre", "what_changes": "the number of F groups on the centre", "about": "These values are gathered from the members' own records, and the series may have further members that aren't given here. A pair of members is compared in the methods that have both. The methods disagree on it if two put it in opposite orders, each by more than any stated margin, and it's otherwise too close to tell if one is within that margin. Signs are counted likewise. A percentage is null where the mean size is within the margin. Agreement between methods doesn't show that they're right.", "quantities": [{"quantity": "the free-energy barrier at 25 °C, in kJ/mol, as the largest rise from the separate reactants, their complex or an intermediate", "methods_and_checks": ["Each cluster is a free molecule, whose name gives the bond that breaks after a dash, or as atoms 1 and 2 of its SMILES, and one step's rate isn't a film's etch rate. The functionals' values are def2-TZVPD single points by PySCF 2.15.1, in SMD water unless another continuum is named, on B3LYP-D4's structures, which a learned potential proposed, and with B3LYP-D4's vibrations. Any CCSD(T) is Psi4 1.11's DLPNO, with MP2's correction to the basis limit and ωB97M-V's solvation. The separate reactants are the cluster alone, and the etchant with its waters, each at 1 mol/L but for water, which is pure. Every method's barrier is along the path whose top is the lowest found by ωB97M-V, though it may start from a minimum beside that path, and every method's highest free energy is on that same path, which needn't be the lowest by the other methods. These calculations missed their check against measurements. ωB97M-V's barriers are 13 kJ/mol (17%) off on average for molecules in water, and order 49 of 53 clearly different pairs rightly, but its differences are about as far off as the measured ones are large. Against films' etch rates it's 27 kJ/mol (30%) off for Si, Ge and their compounds, and 44 (54%) too low for metals' oxides. It orders only 24 of 35 clear pairs of films rightly, and wrongly makes nitride faster than silica in dilute HF, and Ge slower than Si in H₂O₂.", "In our oxidations by peroxides, ωB97M-V is on average 14 kJ/mol (about 12% of the barrier) above CCSD(T) at 100 highest saddles whose O–O is over 1.7 Å, by up to 49, but on average level with it at 292 shorter ones. So a barrier with a long O–O is probably too high, and its choice between two mechanisms with unlike O–O lengths is unreliable.", "The products' complex is the lowest oxidised form that was found, which may lie further steps beyond the last saddle."], "members": [{"member": "GeH₂(SiH₃)–SiH₃", "note": "Oxidation in one step.", "ωB97M-V": 112.9, "PBE0-D3(BJ)": 98.6, "r²SCAN-D4": 70.9, "LC-ωPBE-D3(BJ)": 129.2, "CCSD(T)": 114.5, "ωB97M-V in C-PCM": 125.3}, {"member": "GeH(SiH₃)F–SiH₃", "note": "Oxidation in several steps.", "ωB97M-V": 88.7, "PBE0-D3(BJ)": 75.5, "r²SCAN-D4": 59.3, "LC-ωPBE-D3(BJ)": 108.3, "ωB97M-V in C-PCM": 95.3}, {"member": "Ge(SiH₃)F₂–SiH₃", "note": "Oxidation in several steps.", "ωB97M-V": 63.4, "PBE0-D3(BJ)": 66.7, "r²SCAN-D4": 61.3, "LC-ωPBE-D3(BJ)": 94.9, "ωB97M-V in C-PCM": 74.1}], "agreement": {"margin": 4.0, "all methods": {"on_each_member's_sign": {"agree": 3, "disagree": 0}, "on_each_pair's_order": {"agree": 2, "disagree": 0, "too_close_to_tell": 1}}, "PBE0-D3(BJ) against ωB97M-V": {"on_each_member's_sign": {"agree": 3, "disagree": 0}, "on_each_pair's_order": {"agree": 3, "disagree": 0}, "mean_difference": -8.07, "mean_absolute_difference_as_percent_of_the_mean_size": 11.6, "mean_absolute_difference_in_changes_between_members_as_percent_of_their_mean_size": 35.6}, "r²SCAN-D4 against ωB97M-V": {"on_each_member's_sign": {"agree": 3, "disagree": 0}, "on_each_pair's_order": {"agree": 2, "disagree": 0, "too_close_to_tell": 1}, "mean_difference": -24.5, "mean_absolute_difference_as_percent_of_the_mean_size": 27.7, "mean_absolute_difference_in_changes_between_members_as_percent_of_their_mean_size": 80.6}, "LC-ωPBE-D3(BJ) against ωB97M-V": {"on_each_member's_sign": {"agree": 3, "disagree": 0}, "on_each_pair's_order": {"agree": 3, "disagree": 0}, "mean_difference": 22.5, "mean_absolute_difference_as_percent_of_the_mean_size": 25.4, "mean_absolute_difference_in_changes_between_members_as_percent_of_their_mean_size": 30.7}, "ωB97M-V in C-PCM against ωB97M-V": {"on_each_member's_sign": {"agree": 3, "disagree": 0}, "on_each_pair's_order": {"agree": 3, "disagree": 0}, "mean_difference": 9.9, "mean_absolute_difference_as_percent_of_the_mean_size": 11.2, "mean_absolute_difference_in_changes_between_members_as_percent_of_their_mean_size": 11.7}}}, {"quantity": "the path's highest free energy above the separate reactants at 25 °C, in kJ/mol", "methods_and_checks": ["Each cluster is a free molecule, whose name gives the bond that breaks after a dash, or as atoms 1 and 2 of its SMILES, and one step's rate isn't a film's etch rate. The functionals' values are def2-TZVPD single points by PySCF 2.15.1, in SMD water unless another continuum is named, on B3LYP-D4's structures, which a learned potential proposed, and with B3LYP-D4's vibrations. Any CCSD(T) is Psi4 1.11's DLPNO, with MP2's correction to the basis limit and ωB97M-V's solvation. The separate reactants are the cluster alone, and the etchant with its waters, each at 1 mol/L but for water, which is pure. Every method's barrier is along the path whose top is the lowest found by ωB97M-V, though it may start from a minimum beside that path, and every method's highest free energy is on that same path, which needn't be the lowest by the other methods. These calculations missed their check against measurements. ωB97M-V's barriers are 13 kJ/mol (17%) off on average for molecules in water, and order 49 of 53 clearly different pairs rightly, but its differences are about as far off as the measured ones are large. Against films' etch rates it's 27 kJ/mol (30%) off for Si, Ge and their compounds, and 44 (54%) too low for metals' oxides. It orders only 24 of 35 clear pairs of films rightly, and wrongly makes nitride faster than silica in dilute HF, and Ge slower than Si in H₂O₂.", "In our oxidations by peroxides, ωB97M-V is on average 14 kJ/mol (about 12% of the barrier) above CCSD(T) at 100 highest saddles whose O–O is over 1.7 Å, by up to 49, but on average level with it at 292 shorter ones. So a barrier with a long O–O is probably too high, and its choice between two mechanisms with unlike O–O lengths is unreliable.", "The products' complex is the lowest oxidised form that was found, which may lie further steps beyond the last saddle."], "members": [{"member": "GeH₂(SiH₃)–SiH₃", "ωB97M-V": 112.9, "PBE0-D3(BJ)": 98.6, "r²SCAN-D4": 70.9, "LC-ωPBE-D3(BJ)": 129.2, "CCSD(T)": 114.5, "ωB97M-V in C-PCM": 125.3}, {"member": "GeH(SiH₃)F–SiH₃", "ωB97M-V": 88.7, "PBE0-D3(BJ)": 75.5, "r²SCAN-D4": 59.3, "LC-ωPBE-D3(BJ)": 108.3, "ωB97M-V in C-PCM": 95.3}, {"member": "Ge(SiH₃)F₂–SiH₃", "ωB97M-V": 63.4, "PBE0-D3(BJ)": 66.7, "r²SCAN-D4": 61.3, "LC-ωPBE-D3(BJ)": 94.9, "ωB97M-V in C-PCM": 74.1}], "agreement": {"margin": 4.0, "all methods": {"on_each_member's_sign": {"agree": 3, "disagree": 0}, "on_each_pair's_order": {"agree": 2, "disagree": 0, "too_close_to_tell": 1}}, "PBE0-D3(BJ) against ωB97M-V": {"on_each_member's_sign": {"agree": 3, "disagree": 0}, "on_each_pair's_order": {"agree": 3, "disagree": 0}, "mean_difference": -8.07, "mean_absolute_difference_as_percent_of_the_mean_size": 11.6, "mean_absolute_difference_in_changes_between_members_as_percent_of_their_mean_size": 35.6}, "r²SCAN-D4 against ωB97M-V": {"on_each_member's_sign": {"agree": 3, "disagree": 0}, "on_each_pair's_order": {"agree": 2, "disagree": 0, "too_close_to_tell": 1}, "mean_difference": -24.5, "mean_absolute_difference_as_percent_of_the_mean_size": 27.7, "mean_absolute_difference_in_changes_between_members_as_percent_of_their_mean_size": 80.6}, "LC-ωPBE-D3(BJ) against ωB97M-V": {"on_each_member's_sign": {"agree": 3, "disagree": 0}, "on_each_pair's_order": {"agree": 3, "disagree": 0}, "mean_difference": 22.5, "mean_absolute_difference_as_percent_of_the_mean_size": 25.4, "mean_absolute_difference_in_changes_between_members_as_percent_of_their_mean_size": 30.7}, "ωB97M-V in C-PCM against ωB97M-V": {"on_each_member's_sign": {"agree": 3, "disagree": 0}, "on_each_pair's_order": {"agree": 3, "disagree": 0}, "mean_difference": 9.9, "mean_absolute_difference_as_percent_of_the_mean_size": 11.2, "mean_absolute_difference_in_changes_between_members_as_percent_of_their_mean_size": 11.7}}}, {"quantity": "the free energy of the whole reaction with the neutral reagent, between separate molecules with no explicit water at 25 °C, in kJ/mol", "methods_and_checks": ["Each cluster is a free molecule, whose name gives the bond that breaks after a dash, or as atoms 1 and 2 of its SMILES, and one step's rate isn't a film's etch rate. The functionals' values are def2-TZVPD single points by PySCF 2.15.1, in SMD water unless another continuum is named, on B3LYP-D4's structures, which a learned potential proposed, and with B3LYP-D4's vibrations. Any CCSD(T) is Psi4 1.11's DLPNO, with MP2's correction to the basis limit and ωB97M-V's solvation. The separate reactants are the cluster alone, and the etchant with its waters, each at 1 mol/L but for water, which is pure.", "Against eight measured equilibria, ωB97M-V's net reactions are 28 kJ/mol (109%) too favourable for the four in which HF replaces a borate's OH, and 6 (47%) off on average for the rest."], "members": [{"member": "GeH₂(SiH₃)–SiH₃", "ωB97M-V": -421.8, "PBE0-D3(BJ)": -398.1, "r²SCAN-D4": -401.6, "LC-ωPBE-D3(BJ)": -416.1, "CCSD(T)": -425.1, "ωB97M-V in C-PCM": -417.9}, {"member": "GeH(SiH₃)F–SiH₃", "ωB97M-V": -447.4, "PBE0-D3(BJ)": -423.8, "r²SCAN-D4": -428.8, "LC-ωPBE-D3(BJ)": -442.3, "CCSD(T)": -452.4, "ωB97M-V in C-PCM": -444.3}, {"member": "Ge(SiH₃)F₂–SiH₃", "ωB97M-V": -452.8, "PBE0-D3(BJ)": -428.8, "r²SCAN-D4": -434.6, "LC-ωPBE-D3(BJ)": -447.9, "CCSD(T)": -459.4, "ωB97M-V in C-PCM": -452.3}], "agreement": {"margin": 4.0, "all methods": {"on_each_member's_sign": {"agree": 3, "disagree": 0}, "on_each_pair's_order": {"agree": 3, "disagree": 0}}, "PBE0-D3(BJ) against ωB97M-V": {"on_each_member's_sign": {"agree": 3, "disagree": 0}, "on_each_pair's_order": {"agree": 3, "disagree": 0}, "mean_difference": 23.8, "mean_absolute_difference_as_percent_of_the_mean_size": 5.4, "mean_absolute_difference_in_changes_between_members_as_percent_of_their_mean_size": 1.3}, "r²SCAN-D4 against ωB97M-V": {"on_each_member's_sign": {"agree": 3, "disagree": 0}, "on_each_pair's_order": {"agree": 3, "disagree": 0}, "mean_difference": 19.0, "mean_absolute_difference_as_percent_of_the_mean_size": 4.3, "mean_absolute_difference_in_changes_between_members_as_percent_of_their_mean_size": 6.5}, "LC-ωPBE-D3(BJ) against ωB97M-V": {"on_each_member's_sign": {"agree": 3, "disagree": 0}, "on_each_pair's_order": {"agree": 3, "disagree": 0}, "mean_difference": 5.23, "mean_absolute_difference_as_percent_of_the_mean_size": 1.2, "mean_absolute_difference_in_changes_between_members_as_percent_of_their_mean_size": 2.6}, "CCSD(T) against ωB97M-V": {"on_each_member's_sign": {"agree": 3, "disagree": 0}, "on_each_pair's_order": {"agree": 3, "disagree": 0}, "mean_difference": -4.97, "mean_absolute_difference_as_percent_of_the_mean_size": 1.1, "mean_absolute_difference_in_changes_between_members_as_percent_of_their_mean_size": 10.6}, "ωB97M-V in C-PCM against ωB97M-V": {"on_each_member's_sign": {"agree": 3, "disagree": 0}, "on_each_pair's_order": {"agree": 3, "disagree": 0}, "mean_difference": 2.5, "mean_absolute_difference_as_percent_of_the_mean_size": 0.6, "mean_absolute_difference_in_changes_between_members_as_percent_of_their_mean_size": 11.0}}}]}